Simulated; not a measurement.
{"formula": "Mg9V10O24", "space_group": "P-1", "property": "surface energy and band edges", "of": {"face": "(0 1 2)", "terminations": ["O, with V2O3 (out of MgV5O10) at 0.26 Å, Mg at 1.10 Å, half a plane of Mg at 1.33 Å and Mg2V5O12 at 2.40 Å beneath it as cut", "half a plane of Mg, with O at 0.76 Å, MgV3O7 (out of MgV5O10) at 1.02 Å, Mg at 1.86 Å, 2 Mg at 2.07 Å and Mg2V5O12 at 3.16 Å beneath it as cut"]}, "method": {"name": "r²SCAN+U (U = 1 eV on V) on a slab", "program": "dft"}, "notes": ["The cut isn't flat, but goes round some atoms.", "The cut breaks 9.4 V–O (1.96 to 2.18 Å) and 8.4 Mg–O (1.97 to 2.12 Å) bonds per nm², for the two new faces together.", "The slab's two sides differ, so its energy and stress are their means, and any pair of numbers is in the order of the terminations.", "With a U, the d or f electrons at a face may have several states, and no other was sought.", "The slab is bare and stoichiometric. A learned potential (PET-OMat) chose its cut.", "The remaining notes are on the crystal's structure and ground state.", "In our tests on oxides, the gap in r²SCAN with a U missed measured ones by 0.5 eV on average, and was about as often too wide as too narrow.", "r²SCAN+U can choose the wrong magnetic order, or give one to a crystal that really has none.", "With a U, an order of the d orbitals can distort a crystal far more than it really does."], "caution": "Some of these results are doubtful; see the notes after them.", "structure": {"cell": {"a": 5.892, "b": 5.907, "c": 15.024, "alpha": 89.11, "beta": 89.5, "gamma": 60.28}, "sites": [["Mg", "1a", 0, 0, 0], ["Mg", "1c", 0, 0.5, 0], ["Mg", "1d", 0.5, 0, 0], ["Mg", "2i", 0.1678, 0.6664, 0.5418], ["Mg", "2i", 0.1722, 0.6604, 0.7995], ["Mg", "2i", 0.4927, 0.0019, 0.8464], ["V", "1e", 0.5, 0.5, 0], ["V", "1f", 0.5, 0, 0.5], ["V", "2i", 0.1607, 0.6729, 0.1647], ["V", "2i", 0.1672, 0.1667, 0.6627], ["V", "2i", 0.3234, 0.835, 0.3376], ["V", "2i", 0.3262, 0.3466, 0.3373], ["O", "2i", 0.0019, 0.4702, 0.7473], ["O", "2i", 0.0085, 0.9808, 0.2569], ["O", "2i", 0.1604, 0.1708, 0.9158], ["O", "2i", 0.1714, 0.6626, 0.4107], ["O", "2i", 0.1777, 0.6641, 0.9301], ["O", "2i", 0.1929, 0.1593, 0.4179], ["O", "2i", 0.3342, 0.8313, 0.0842], ["O", "2i", 0.3382, 0.3307, 0.0798], ["O", "2i", 0.3394, 0.8537, 0.5844], ["O", "2i", 0.3498, 0.3097, 0.5879], ["O", "2i", 0.4641, 0.5144, 0.252], ["O", "2i", 0.4829, 0.0134, 0.2747]], "relaxed_in": "r²SCAN+U (U = 1 eV on V)", "starting_structure": "a calculated one from the Materials Project", "slab": {"atoms": 215, "thickness_A": 21.3, "surface_cell": {"a": 5.89, "b": 18.09, "gamma": 89.5}}}, "values": {"mean_surface_energy_J_per_m2": null, "ionisation_energy_eV": null, "electron_affinity_eV": null}, "ground_state": {"method": "r²SCAN+U", "program": "dft", "energy_above_hull_meV_per_atom": 87, "magnetic_order": "ferrimagnetic"}, "notes_on_the_results": {"notes": ["As cut, the slab has an electric field inside, from a polar cut or from charge that passes between its sides, and it wasn't relaxed. Another termination of this face needn't have one. Such a field tilts a slab's levels, and makes its energy depend on its thickness. So its figures are unreliable, and none is given as a value.", "The remaining notes are on the crystal's structure and ground state.", "The crystal's relaxation began in space group C2/m with 43 atoms in the primitive cell, and didn't keep that symmetry.", "Against the structure on which the magnetic orders were first compared, the lowest one's relaxation strains the crystal by up to 1.2% and shifts atoms by up to 0.08 Å."], "on_the_method": {"known_error": "None applies, since it gives no value."}}, "run_times": {"this_property": ["The learned potential PET-OMat, first guess at the structure, which DFT may not use (43 atoms): 16 s on 4 vCPUs (AMD EPYC).", "The learned potential PET-OMat, screening and relaxations of candidate slabs, 8 runs: from 8 s (at most 96 atoms) to 16 min (at most 200 atoms, 15 faces) on 16 vCPUs, summing to 33 min.", "r²SCAN+U single point, 11 runs (215 atoms, spin-polarised, cell with vacuum): from 28 min (10 k-points) to 2.0 h (30 k-points) on 32 vCPUs, summing to 10 h.", "r²SCAN+U single point, 15 runs (spin-polarised): from 32 s (43 atoms, 70 k-points) to 70 min (215 atoms, 10 k-points, cell with vacuum) on 16 vCPUs, summing to 4.0 h.", "r²SCAN+U relaxation in a fixed cell, 8 runs (spin-polarised): from 5.3 min (43 atoms, 70 k-points, 6 steps) to 46 min (129 atoms, 14 k-points, cell with vacuum, 9 steps) on 16 vCPUs (Intel Xeon), summing to 3.2 h.", "r²SCAN+U relaxation in a fixed cell, 2 runs (215 atoms, spin-polarised, cell with vacuum): 59 min (8 k-points, 14 steps) and 2.4 h (14 k-points, 17 steps) on 32 vCPUs (Intel Xeon).", "r²SCAN+U single point with band energies (215 atoms, 30 k-points, bands at 14 k-points, spin-polarised, cell with vacuum): 42 min on 32 vCPUs (Intel Xeon).", "r²SCAN+U single point with band energies, 3 runs (spin-polarised): from 23 s (43 atoms, 24 k-points, bands at 1 k-point) to 37 min (215 atoms, 10 k-points, bands at 14 k-points, cell with vacuum) on 16 vCPUs, summing to 38 min.", "HSE06 single point with band energies (43 atoms, 24 k-points, bands at 2 k-points, spin-polarised): 3.7 min on 32 vCPUs (Intel Xeon).", "Together these used 589 vCPU-hours.", "These runs were for 7 cuts of its faces together."]}}